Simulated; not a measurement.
{"formula": "MnPd2Au3", "space_group": "Fddd", "property": "Mössbauer parameters", "of": {"nucleus": "197Au"}, "method": {"name": "r²SCAN", "program": "dft", "known_error": "Those of linear gold(I) were 11 to 38% too small, and those of square-planar gold(III) up to 1.9 mm/s off, most of all where the measured one is near zero. These runs use the DFT code's usual PAW data, as the ground state did."}, "notes": ["The hyperfine field rests on the calculated magnetic order, leaves out its orbital and dipolar parts, which can be as large, and isn't given as a value. It has hardly been tested at this nucleus, and may be several times off.", "Spin–orbit coupling is left out, which can move the gradients at and beside Au. In our tests it moved some heavy elements' by next to nothing, and Bi's in Bi₂Se₃ by over half.", "The gradients are those of the magnetic state, whose order, uneven filling of the orbitals or slight distortion can give a site a gradient or an asymmetry that the structure's symmetry forbids.", "The remaining notes are on the crystal's structure and ground state.", "r²SCAN can give a metal moments that are too large, or that the real one lacks, and can choose the wrong order."], "structure": {"origin_choice": 2, "cell": {"a": 5.679, "b": 8.03, "c": 17.104}, "sites": [["Mn", "8a", 0.125, 0.125, 0.125], ["Pd", "16g", 0.125, 0.125, 0.2924], ["Au", "8b", 0.125, 0.125, 0.625], ["Au", "16g", 0.125, 0.125, 0.4575]], "relaxed_in": "r²SCAN", "starting_structure": "a calculated one from the Alexandria database"}, "values": {"sites": {"Au1": {"isomer_shift_mm_per_s": null, "quadrupole_splitting_mm_per_s": 1.16, "Vzz_1e21_V_per_m2": 10.1, "asymmetry": 0.7, "Vzz_axis": "along a (towards a neighbouring Mn)", "contact_hyperfine_field_T": null}, "Au2": {"isomer_shift_mm_per_s": null, "quadrupole_splitting_mm_per_s": 0.57, "Vzz_1e21_V_per_m2": 5.06, "asymmetry": 0.59, "Vzz_axis": "at 89° to its shortest bond (to Pd)", "contact_hyperfine_field_T": null}}}, "ground_state": {"method": "r²SCAN", "program": "dft", "energy_above_hull_meV_per_atom": 48, "magnetic_order": "antiferromagnetic"}, "notes_on_the_results": {"notes": ["The parameters are for atoms at rest. Velocities are for the γ ray of 77.3 keV. The splitting has the sign of eQVzz, for the ground level's tabulated quadrupole moment Q of +547 mb (Stone, IAEA, INDC(NDS)-0833, 2021). A site's number counts its element's sites in the structure's order.", "At Au1 the isomer shift comes out as +0.67 mm/s.", "At Au1 the calculation gives a contact hyperfine field of size 56.0 T.", "At Au2 the isomer shift comes out as +0.80 mm/s.", "At Au2 the calculation gives a contact hyperfine field of size 12.5 T.", "By Löwdin's projections in the DFT code, Au1's d orbitals hold 9.74 electrons, and dxy + dx²−y² − (dxz + dyz)/2 − dz² is +0.02, with z along the axis of Vzz; Au2's d orbitals hold 9.73 electrons, and dxy + dx²−y² − (dxz + dyz)/2 − dz² is +0.01, with z along the axis of Vzz. These counts move charge from anions to cations, so they compare only between sites with like neighbours, and to about 0.03 electron. A positive imbalance makes Vzz more positive, but uneven p orbitals, which aren't counted, often outweigh it.", "The isomer shift is against a source in Pt, from the density at the nucleus by a straight line that is fitted to the measured shifts of 12 sites. It misses those by nearly a fifth of their range, so the shift isn't given as a value."]}, "run_times": {"this_property": ["r²SCAN single point with electric field gradients (24 atoms, 480 k-points, spin-polarised): 3.8 min on 16 vCPUs (Intel Xeon).", "r²SCAN single point with electric field gradients on a coarser k-mesh as a check (24 atoms, 216 k-points, spin-polarised): 70 s on 16 vCPUs (Intel Xeon).", "r²SCAN single point (24 atoms, 216 k-points, spin-polarised): 2.8 min on 16 vCPUs (AMD EPYC).", "Together these used 2.1 vCPU-hours."]}}